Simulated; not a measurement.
{"formula": "ScSeS", "space_group": "C2/m", "property": "Seebeck coefficient against doping and temperature", "of": {"carriers": "holes"}, "method": {"name": "Boltzmann equation at a constant relaxation time, on HSE06's bands with spin–orbit coupling, as our own script fitted them to its levels and r²SCAN's", "program": "The DFT code and BoltzTraP2 26.3.1", "known_error": "In our tests on 16 doped crystals with gaps under 1 eV in r²SCAN, it missed 66 measured coefficients by 20 μV/K in the median, and nine in ten by under 70."}, "notes": ["BoltzTraP2 interpolated the bands from 599 k-points that symmetry leaves distinct, and misses further points near the edges by about 1 meV.", "Each mass is that of one parabolic band with as many holes and the same conductivity or Seebeck coefficient. Those are of the holes alone, and count the undoped crystal's own among them.", "The values without an axis are for grains of all orientations side by side. In so low a symmetry the axes are the conductivity's principal ones, which are found anew at each doping and temperature.", "While one sign of carrier conducts, the coefficient depends on how the relaxation time changes with energy, and not on its length. The second set of values has scattering in proportion to the density of states, which in doped crystals missed measurements by more, nearly always falling short, and sometimes had the wrong sign.", "Doping only moves the Fermi level in the static crystal's bands, which is crude at 10²¹ per cm³. Phonon drag and polarons are left out, and whether the crystal can be so doped or so heated isn't calculated."], "caution": "Some of these results are doubtful; see the notes after them.", "values": {"net_doping_per_cm3": [1e+18, 1e+19, 1e+20, 1e+21], "seebeck_coefficient_microvolt_per_K": {"300 K": [490, 301, 165, 85], "600 K": [664, 468, 285, 132], "900 K": [419, 530, 342, 160]}, "seebeck_coefficient_with_scattering_by_density_of_states_microvolt_per_K": {"300 K": [387, 196, 40, 42], "600 K": [519, 324, 148, 86], "900 K": [134, 408, 234, 119]}, "seebeck_coefficient_by_axis_microvolt_per_K": {"best conducting": {"300 K": [468, 276, 126, 100], "600 K": [715, 518, 328, 146], "900 K": [467, 559, 366, 168]}, "second": {"300 K": [518, 332, 213, 54], "600 K": [610, 413, 232, 103], "900 K": [434, 488, 301, 141]}, "third": {"300 K": [534, 342, 166, 59], "600 K": [634, 438, 250, 106], "900 K": [116, 487, 308, 139]}}, "conductivity_over_relaxation_time_1e18_per_ohm_m_s": {"300 K": [0.052, 0.51, 4.5, 36], "600 K": [0.041, 0.41, 4.0, 35], "900 K": [0.057, 0.37, 3.6, 33]}, "conductivity_over_relaxation_time_by_axis_1e18_per_ohm_m_s": {"best conducting": {"300 K": [0.09, 0.87, 6.7, 72], "600 K": [0.061, 0.61, 6.3, 71], "900 K": [0.099, 0.66, 6.6, 68]}, "second": {"300 K": [0.052, 0.52, 5.4, 29], "600 K": [0.051, 0.5, 4.4, 27], "900 K": [0.053, 0.36, 3.4, 25]}, "third": {"300 K": [0.014, 0.14, 1.4, 7.7], "600 K": [0.012, 0.12, 1.1, 7.2], "900 K": [0.018, 0.089, 0.84, 6.6]}}, "undoped_seebeck_coefficient_microvolt_per_K": {"600 K": -66, "900 K": -48}, "undoped_seebeck_coefficient_with_scattering_by_density_of_states_microvolt_per_K": {"600 K": -279, "900 K": -292}, "undoped_seebeck_coefficient_by_axis_microvolt_per_K": {"best conducting": {"600 K": -108, "900 K": -15}, "second": {"600 K": 118, "900 K": 18}, "third": {"600 K": -330, "900 K": -294}}, "undoped_conductivity_over_relaxation_time_1e18_per_ohm_m_s": {"600 K": 0.0012, "900 K": 0.046}, "undoped_conductivity_over_relaxation_time_by_axis_1e18_per_ohm_m_s": {"best conducting": {"600 K": 0.0019, "900 K": 0.078}, "second": {"600 K": 0.0012, "900 K": 0.04}, "third": {"600 K": 0.00056, "900 K": 0.021}}, "undoped_carriers_of_each_sign_per_cm3": {"600 K": 1.3e+16, "900 K": 5.4e+17}, "fermi_level_below_the_valence_band_top_eV": {"300 K": [-0.07, -0.01, 0.07, 0.2], "600 K": [-0.23, -0.11, 0.02, 0.18], "900 K": [-0.41, -0.25, -0.06, 0.16]}, "conductivity_mass_in_electron_masses": {"300 K": [0.54, 0.55, 0.62, 0.78], "600 K": [0.68, 0.69, 0.71, 0.8], "900 K": [0.77, 0.77, 0.78, 0.84]}, "seebeck_mass_in_electron_masses": {"300 K": [0.98, 1.0, 1.5, 3.0], "600 K": [1.9, 1.9, 2.1, 2.6], "900 K": [2.1, 2.2, 2.2, 2.2]}, "highest_power_factor_over_relaxation_time_1e10_W_per_m_K2_s": {"300 K": 26, "600 K": 62, "900 K": 85}, "doping_at_that_power_factor_per_cm3": {"300 K": 1e+21, "600 K": 9e+20, "900 K": 9e+20}, "seebeck_coefficient_at_that_power_factor_microvolt_per_K": {"300 K": 85, "600 K": 140, "900 K": 166}, "with_a_coefficient_of_at_least_100_microvolt_per_K": {"highest_power_factor_over_relaxation_time_1e10_W_per_m_K2_s": {"300 K": 24}, "doping_at_that_power_factor_per_cm3": {"300 K": 6e+20}, "seebeck_coefficient_at_that_power_factor_microvolt_per_K": {"300 K": 101}}, "gap_of_these_bands_eV": 0.89}, "structure": {"cell": {"a": 13.991, "b": 3.818, "c": 5.153, "beta": 98.12}, "sites": [["Sc", "4i", 0.1779, 0, 0.222], ["Se", "4i", 0.4622, 0, 0.7792], ["S", "4i", 0.1944, 0, 0.729]], "relaxed_in": "r²SCAN", "starting_structure": "a calculated one from the Alexandria database"}, "ground_state": {"method": "r²SCAN", "program": "dft", "energy_above_hull_meV_per_atom": 63, "magnetic_order": "none"}, "notes_on_the_results": {"notes": ["The bands are r²SCAN's, corrected by a fit to HSE06's own levels at 61 k-points. Near the edges the fit misses a point that is left out of it by about 4 meV, on average.", "The bands have a gap of 0.89 eV, against a gap of 0.35 eV in r²SCAN with spin–orbit coupling.", "Within 0.3 eV of their top, the valence bands have maxima at the zone-boundary point k = (1, 0, 0) (one valley) and at the zone-boundary point k = (0, 0, 0.5) (one valley, 0.08 eV lower). Here k is in the reciprocal axes of the conventional cell. Valleys with a barrier of under 15 meV between them count as one.", "The undoped crystal's own electrons and holes change the coefficient by 10 μV/K or more up to 10¹⁸ per cm³ at 900 K, and the second set's often at heavier doping and lower temperature too. Those values hang on the gap, and on giving electrons and holes the same relaxation time.", "The undoped values hang on the gap, and the coefficient above all on the assumption that electrons and holes have the same relaxation time. At 600 K they hold only for a perfect crystal, since a real one's defects can outnumber so few carriers. At 300 K the gap is too wide for the sums to give them.", "The highest power factor is sought among the dopings of 10¹⁷ to 10²¹ per cm³ that give the coefficient the carriers' own sign, and leave the Fermi level within 0.5 eV of the gap. At 300 K it is still rising at one of those limits. At 300 K its coefficient is under 100 μV/K in size, so the carriers' own conduction of heat would leave a poor thermoelectric.", "The remaining notes are on the crystal's structure and ground state.", "In r²SCAN, a gap as narrow as this crystal's is often half the real one, or less."]}, "run_times": {"this_property": ["r²SCAN+SOC single point with band energies, 8 runs (6 atoms, 162 k-points): from 8 s (bands at 12 k-points) to 24 s (bands at 149 k-points) on 16 vCPUs (AMD EPYC), summing to 1.9 min.", "Gaussian-process model of a hybrid's correction to the bands, 3 runs: 1 to 2 s each on 4 vCPUs (AMD EPYC), summing to 4 s.", "HSE06+SOC single point with band energies, 2 runs (6 atoms, 36 k-points, light settings): 46 s (bands at 20 k-points) and 48 s (bands at 28 k-points) on 16 vCPUs (AMD EPYC).", "BoltzTraP2, band interpolation and Boltzmann transport (6 atoms, 5 bands, 599 irreducible k-points): 5 s on 4 vCPUs (AMD EPYC).", "BoltzTraP2, band interpolation and search for valleys (6 atoms, 5 bands, 599 irreducible k-points): 5 s on 4 vCPUs (AMD EPYC).", "Together these used 57 vCPU-minutes."]}}